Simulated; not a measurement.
{"series": "Permittivity and gap: Ruddlesden–Popper Sr₅Ti₄O₁₃ with n times 1 Hf for Ti, in the lowest arrangement found, stress-free", "what_changes": "the share", "about": "These values are gathered from the members' own records, and the series may have further members that aren't given here. A pair of members is compared in the methods that have both. The methods disagree on it if two put it in opposite orders, each by more than any stated margin, and it's otherwise too close to tell if one is within that margin. Signs are counted likewise. A percentage is null where the mean size is within the margin. Agreement between methods doesn't show that they're right.", "quantities": [{"quantity": "1000 over the mean static permittivity", "methods_and_checks": [{"for": ["n = 0"], "about": "DFT in VASP at 0 K, in small ordered cells, from structures that the learned potential PET-MAD proposed. Each functional has its own relaxations. A ferroelectric cell's permittivity is that of one frozen domain. So a dopant or strain that makes it more polar can lower it here, and yet raise it at room temperature, by bringing the Curie point nearer. No such permittivity has a check against measurements. Of the checks against measurements that bear on such cells, r²SCAN+rVV10 passed 2 and missed 2, as the members' records say."}, {"for": ["n = 1 in 2 formula units, Sr₁₀Ti₇HfO₂₆"], "about": "DFT in VASP at 0 K, in small ordered cells, from structures that the learned potential PET-MAD proposed. Each functional has its own relaxations. A ferroelectric cell's permittivity is that of one frozen domain. So a dopant or strain that makes it more polar can lower it here, and yet raise it at room temperature, by bringing the Curie point nearer. No such permittivity has a check against measurements. Of the checks against measurements that bear on such cells, r²SCAN+rVV10 passed 2 and missed 3, as the members' records say. It missed the check of changes with doping and alloying. A doped cell is one arrangement in one shape of cell, either of which can decide the sign of a change."}]}, {"quantity": "the permittivity between fields of ±1 MV/cm along the most polarisable axis", "methods_and_checks": [{"for": ["n = 0"], "about": "DFT in VASP at 0 K, in small ordered cells, from structures that the learned potential PET-MAD proposed. Each functional has its own relaxations. Of the checks against measurements that bear on such cells, r²SCAN+rVV10 passed none and missed 1, as the members' records say."}, {"for": ["n = 1 in 2 formula units, Sr₁₀Ti₇HfO₂₆"], "about": "DFT in VASP at 0 K, in small ordered cells, from structures that the learned potential PET-MAD proposed. Each functional has its own relaxations. Of the checks against measurements that bear on such cells, r²SCAN+rVV10 passed none and missed 1, as the members' records say. A doped cell is one arrangement in one shape of cell, either of which can decide the sign of a change."}], "agreement": {"margin": 4.5, "all methods": {"on_each_pair's_order": {"agree": 1, "disagree": 0}}, "LDA against r²SCAN+rVV10": {"on_each_pair's_order": {"agree": 1, "disagree": 0}, "mean_difference": -15.0, "mean_absolute_difference_as_percent_of_the_mean_size": 9.8}}}, {"quantity": "the gap, in eV", "methods_and_checks": [{"for": ["n = 0"], "about": "DFT in VASP at 0 K, in small ordered cells, from structures that the learned potential PET-MAD proposed. Each functional has its own relaxations, but for the hybrids and any G₀W₀, which are on the r²SCAN+rVV10 structures. Of the checks against measurements that bear on such cells, HSE06 passed 1 and missed none, as the members' records say."}, {"for": ["n = 1 in 2 formula units, Sr₁₀Ti₇HfO₂₆"], "about": "DFT in VASP at 0 K, in small ordered cells, from structures that the learned potential PET-MAD proposed. Each functional has its own relaxations, but for the hybrids and any G₀W₀, which are on the r²SCAN+rVV10 structures. Of the checks against measurements that bear on such cells, HSE06 passed 1 and missed none, as the members' records say. A doped cell is one arrangement in one shape of cell, either of which can decide the sign of a change."}], "agreement": {"margin": 0.02, "all methods": {"on_each_pair's_order": {"agree": 0, "disagree": 0, "too_close_to_tell": 1}}, "LDA against r²SCAN+rVV10": {"on_each_pair's_order": {"agree": 0, "disagree": 0, "too_close_to_tell": 1}, "mean_difference": -0.395, "mean_absolute_difference_as_percent_of_the_mean_size": 17.6}, "HSE06 against r²SCAN+rVV10": {"on_each_pair's_order": {"agree": 0, "disagree": 0, "too_close_to_tell": 1}, "mean_difference": 1.13, "mean_absolute_difference_as_percent_of_the_mean_size": 50.6}, "dielectric-dependent hybrid against r²SCAN+rVV10": {"on_each_pair's_order": {"agree": 0, "disagree": 0, "too_close_to_tell": 1}, "mean_difference": 1.18, "mean_absolute_difference_as_percent_of_the_mean_size": 52.6}}}]}